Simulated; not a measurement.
{"formula": "Sc2Zr4Sn3C3", "space_group": "C2/c", "property": "plasma frequency and Fermi velocity", "method": {"name": "r²SCAN", "program": "The DFT code and BoltzTraP2 26.3.1", "known_error": "In our tests on 28 metals, its plasma frequencies missed the measured ones by 13% in the median and were mostly too high, most of all in the magnets Fe and FeSn, at 1.7 and 2.6 times the measured."}, "notes": ["BoltzTraP2 interpolated the bands from 8010 irreducible k-points. The sums over the Fermi surface are at 300 K, without spin–orbit coupling. The plasma frequency is Drude's, unscreened. All electrons are taken to have one mean free path λ, which isn't calculated. Correlations that make electrons heavier are left out."], "structure": {"cell": {"a": 10.128, "b": 5.848, "c": 15.065, "beta": 102.99}, "sites": [["Sc", "8f", 0.0535, 0.0818, 0.9159], ["Zr", "8f", 0.1111, 0.4135, 0.0833], ["Zr", "8f", 0.2238, 0.4182, 0.4167], ["Sn", "4e", 0, 0.5831, 0.25], ["Sn", "8f", 0.1668, 0.0833, 0.2506], ["C", "4c", 0.25, 0.25, 0], ["C", "8f", 0.0849, 0.2546, 0.5]], "relaxed_in": "r²SCAN", "starting_structure": "a calculated one from the Open Quantum Materials Database"}, "values": {"plasma_frequency_eV": 3.94, "rms_fermi_velocity_1e5_m_per_s": 5.76, "resistivity_times_mean_free_path_1e-16_ohm_m2": 19.8, "lowest_plasma_frequency_eV": 2.67, "highest_plasma_frequency_eV": 4.45, "resistivity_times_mean_free_path_along_best_axis_1e-16_ohm_m2": 16.5, "resistivity_times_mean_free_path_along_worst_axis_1e-16_ohm_m2": 32.4}, "ground_state": {"method": "r²SCAN", "program": "dft", "energy_above_hull_meV_per_atom": 13, "magnetic_order": "none"}, "notes_on_the_results": {"notes": ["The plasma frequency is 4.45 eV along b, 4.43 along a and 2.67 normal to the ab plane, with a root mean square of 3.94. On their own k-mesh, these sums have 0.32 states per eV and atom at the Fermi level.", "The resistivity times λ is 16.5 × 10⁻¹⁶ Ω m² along b, 16.7 along a and 32.4 normal to the ab plane, with a harmonic mean of 19.8."]}, "run_times": {"this_property": ["r²SCAN single point with band energies, 20 runs (24 atoms, 120 k-points): from 31 s (bands at 57 k-points) to 6.0 min (bands at 1,001 k-points) on 16 vCPUs (Intel Xeon), summing to 60 min.", "BoltzTraP2, band interpolation and Boltzmann transport, 5 runs (24 atoms): from 3 s (8 bands, 57 irreducible k-points) to 40 s (8 bands, 2,736 irreducible k-points) on 4 vCPUs (AMD EPYC), summing to 59 s.", "BoltzTraP2, band interpolation and Boltzmann transport (24 atoms, 8 bands, 8,010 irreducible k-points): 2.6 min on 32 vCPUs (AMD EPYC).", "Together these used 17 vCPU-hours."]}}